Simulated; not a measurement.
{"formula": "Pd5Pt3", "space_group": "R-3m", "property": "relaxed structure and formation energy", "method": {"name": "r²SCAN", "program": "dft", "known_error": "On alloys and other crystals with few anions or none in our tests, it missed measured formation enthalpies by 0.05 eV per atom and volumes by 1.5% on average. Its competing phases and elements may have used one too. Put on one zero, their energies agreed within 0.13 meV per atom in nine of ten, but about one magnetic run in fifty ended in another state."}, "notes": ["A learned potential took the relaxation's first steps, and DFT finished it. No distortion of lower symmetry was looked for, except any that an order of spins or orbitals brings, so the crystal may be unstable against one.", "The values with spin–orbit coupling rest on a further run, with no atom moved and the spins started along c. All the others leave it out.", "The hull is built from a list of measured and predicted phases of these elements, in the same method. Most of those were relaxed by a learned potential and then loosely by DFT, which in a few left the potential's cell as it was.", "In our tests the cohesive energies of 22 transition metals missed by 0.4 eV per atom on average, and a compound carries its elements' errors in proportion.", "The states at the Fermi level are averaged over about 0.1 eV.", "A label such as Pd1 counts that element's sites, in the structure's order.", "The formation energy is relative to fcc Pd (ferromagnetic in r²SCAN, unlike the real metal; the moments lower it by about 10 meV per atom) and fcc Pt.", "Our list of phases has no other structure of this formula, so none was compared."], "caution": "Some of these results are doubtful; see the notes after them.", "structure": {"cell": {"a": 5.535, "c": 13.616}, "sites": [["Pd", "3a", 0, 0, 0], ["Pd", "3b", 0, 0, 0.5], ["Pd", "9d", 0.5, 0, 0.5], ["Pt", "9e", 0.5, 0, 0]], "relaxed_in": "r²SCAN", "before_relaxation": {"source": "a calculated one from the Alexandria database", "space_group": "R-3m", "cell": {"a": 5.586, "c": 13.718}, "sites": [["Pd", "3a", 0, 0, 0], ["Pd", "3b", 0, 0, 0.5], ["Pd", "9d", 0.5, 0, 0.5], ["Pt", "9e", 0.5, 0, 0]]}}, "values": {"formation_energy_eV_per_atom": -0.035, "energy_above_hull_meV_per_atom": 0, "cohesive_energy_eV_per_atom": 4.73, "band_gap_eV": 0.0, "states_at_fermi_level_per_eV_per_atom": 1.69, "unenhanced_sommerfeld_coefficient_mJ_per_K2_per_mol_of_atoms": 3.99, "density_g_per_cm3": 15.41, "volume_Å3_per_atom": 15.05, "magnetic_order": "ferromagnetic", "kind_of_order_is_decided_in_this_method": false, "formation_energy_with_spin_orbit_eV_per_atom": -0.041, "band_gap_with_spin_orbit_eV": 0.0, "dimensions_of_bonding": 3, "is_polar": false, "nearest_neighbours_Å": {"Pd–Pd": 2.77, "Pd–Pt": 2.77, "Pt–Pt": 2.77}, "neighbours": {"Pd1": "6 Pt at 2.77 Å and 6 Pd at 2.78 Å [cuboctahedron]", "Pd2": "6 Pd at 2.77 Å and 6 Pt at 2.78 Å [cuboctahedron]", "Pd3": "8 Pd (6 at 2.77 and 2 at 2.78 Å) and 4 Pt at 2.78 Å [cuboctahedron]", "Pt": "4 Pt at 2.77 Å and 8 Pd (2 at 2.77 and 6 at 2.78 Å) [cuboctahedron]"}, "lowest_mixture_of_other_formulas": [{"formula": "Pd3Pt", "space_group": "Cmmm", "share_of_atoms": 0.5, "formation_energy_eV_per_atom": -0.026, "structure_is_by_analogy": true}, {"formula": "PdPt", "space_group": "R-3m", "share_of_atoms": 0.5, "formation_energy_eV_per_atom": -0.04, "structure_is_from": "the Materials Project"}], "energy_above_that_mixture_meV_per_atom": -2}, "notes_on_the_results": {"notes": ["The relaxed crystal is itself among the listed phases, one from Alexandria.", "The magnetic order is undecided, since the lowest states are too close to rank with confidence. DFT often gives a metal weak moments that the real one lacks, so this one's may not be real.", "Its states at the Fermi level have no value with spin–orbit coupling, since the ground state and the further runs with it and without it don't all have the same net moment, which may or may not be the coupling's doing.", "Spin–orbit coupling takes its largest spin moment from 0.38 to 0.23 μB."]}, "run_times": {"relaxation_and_ground_state": ["The learned potential PET-MAD, first guess at the structure, which DFT may not use (8 atoms): 15 s on 4 vCPUs (AMD EPYC).", "r²SCAN single point, 7 runs (8 atoms): from 8 s (4×4×4 k-mesh, spin-polarised) to 37 s (9×9×9 k-mesh, spin-polarised) on 4 vCPUs (AMD EPYC), summing to 2.1 min.", "r²SCAN single point, 4 runs (16 atoms, 200 k-points, spin-polarised, light settings): 13 to 16 s each on 16 vCPUs (AMD EPYC), summing to 57 s.", "r²SCAN relaxation, 2 runs (8 atoms): 8 s (9×9×9 k-mesh, 4 steps) and 12 s (7×7×7 k-mesh, spin-polarised, 5 steps) on 16 vCPUs (AMD EPYC).", "r²SCAN single point, 7 runs (8 atoms, 320 k-points, spin-polarised, light settings): 32 to 59 s each on 4 vCPUs (AMD EPYC), summing to 4.4 min.", "r²SCAN single point, 32 runs (8 atoms, 320 k-points, spin-polarised, light settings): 18 to 71 s each on 16 vCPUs (AMD EPYC), summing to 16 min.", "r²SCAN single point with band energies (8 atoms, 9×9×9 k-mesh, bands at 189 k-points, spin-polarised): 19 s on 16 vCPUs (AMD EPYC).", "r²SCAN single point with density of states (8 atoms, 196 k-points, 1,568-point k-mesh for the density of states, spin-polarised): 17 s on 16 vCPUs (AMD EPYC).", "r²SCAN+SOC single point with density of states (8 atoms, 196 k-points, 1,568-point k-mesh for the density of states): 86 s on 16 vCPUs (AMD EPYC).", "Together these used 5.7 vCPU-hours."]}}